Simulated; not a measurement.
{"formula": "SiP2", "space_group": "Pa-3", "property": "relaxed structure and ground state", "method": {"name": "PBE", "program": "dft", "in_general": "The crystal is relaxed with density functional theory in a plane-wave PAW code, using PBE, a GGA functional, with spin. DFT starts from a learned potential's guess (PET-MAD or PET-OMat) where that lies near the starting structure, and from the starting structure too where the guess goes far. A few collinear magnetic orders are tried wherever a moment survives, and the relaxation keeps the starting symmetry unless such an order lowers it. All this is at 0 K, for perfectly ordered crystals, without zero-point energy, spin–orbit coupling, a Hubbard U or long-range dispersion forces."}, "values": {"volume_Å3_per_atom": 15.79, "density_g_per_cm3": 3.16, "formation_energy_eV_per_atom": -0.14, "band_gap_eV": 0.0, "magnetic_order": "none"}, "structure": {"cell": {"a": 5.743}, "sites": [["Si", "4a", 0, 0, 0], ["P", "8c", 0.3909, 0.3909, 0.3909]], "relaxed_in": "PBE", "starting_structure": "a measured one from the Crystallography Open Database", "before_relaxation": {"space_group": "Pa-3", "cell": {"a": 5.691}, "sites": [["Si", "4a", 0, 0, 0], ["P", "8c", 0.3906, 0.3906, 0.3906]]}}, "measured": ["Measured at an unlisted temperature: a = 5.691 Å (Zeitschrift für Kristallographie 167, 1, 1984; COD 8104412). The relaxed volume is 2.8% larger. In the measured cell, the relaxed fractional coordinates put every atom within 0.01 Å of its measured place."], "notes_on_the_results": {"notes": ["Relaxed SiP₂: space group Pa-3, 12 atoms in the primitive cell, 15.79 Å³ per atom, 3.16 g/cm³", "Neighbours: Si has 6 P at 2.41 Å [SiP₆ octahedron, angles 86 to 94°]. P has 1 P at 2.17 Å and 3 Si at 2.41 Å.", "Formation energy: −0.140 eV per atom, from Si (space group Fd-3m) and black P (space group Cmce; measured enthalpies start from red P or else from white P, which lies higher).", "Magnetism: no moments survive from a start with parallel spins.", "Band gap (PBE): none, so it is a metal. Its electrons could fill whole bands, but these overlap the next by at least 0.79 eV. The density of states at the Fermi level, averaged over about 0.1 eV, is 0.14 per eV per atom."]}, "run_times": {"this_calculation": ["PBE single point, 4 runs (12 atoms): from 3 s (54 k-points, spin-polarised) to 5 s (250 k-points, spin-polarised, light settings) on 4 vCPUs (AMD EPYC), summing to 17 s.", "PBE relaxation (12 atoms, 250 k-points, 5 steps): 7 s on 4 vCPUs (AMD EPYC).", "PBE single point with band energies (12 atoms, 250 k-points, bands at 69 k-points): 7 s on 4 vCPUs (AMD EPYC).", "Together these used 2.1 vCPU-minutes."]}}